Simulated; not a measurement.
{"formula": "Li3ScI6", "space_group": "C2", "property": "refractive index and optical absorption", "method": {"name": "r²SCAN with spin–orbit coupling, by independent particles, with the shift that would give HSE06's gap without the coupling, and without excitons, local fields or phonons", "program": "dft", "known_error": "In our tests it missed 15 measured gaps of compounds of Tl, Pb or Bi by 0.4 eV on average, mostly too low, and eight refractive indices were 4% too high."}, "notes": ["Each transition is smeared by 0.1 eV, which limits how well an onset is placed.", "The onsets share the error of HSE06's gap. In our tests on 150 semiconductors to which it gave 1 to 4 eV, HSE06 missed the measured gap by 0.3 eV on average, and was up to about 1 eV too narrow in ionic ones.", "The remaining notes are on the crystal's structure and ground state.", "The gap of a halide in r²SCAN+rVV10 is typically 25 to 35% too narrow, by our tests.", "With spin–orbit coupling a gap in r²SCAN+rVV10 is usually too narrow, so it needn't be nearer the real one than the gap without."], "structure": {"cell": {"a": 7.272, "b": 12.541, "c": 7.289, "beta": 109.19}, "sites": [["Li", "2a", 0, 0, 0], ["Li", "2a", 0, 0.3429, 0], ["Li", "2b", 0, 0.5143, 0.5], ["Sc", "2a", 0, 0.6711, 0], ["I", "4c", 0.2396, 0.5081, 0.2487], ["I", "4c", 0.244, 0.8337, 0.2419], ["I", "4c", 0.253, 0.1685, 0.2393]], "relaxed_in": "r²SCAN+rVV10", "starting_structure": "a calculated one, made by putting other elements into a structure from the Materials Project or the Crystallography Open Database and relaxing it with the learned potential PET-OMat"}, "values": {"refractive_index_at_long_wavelengths": 2.09, "electronic_permittivity": 4.35, "refractive_index_at_589_nm": 2.19, "refractive_index_at_589_nm_by_polarisation": {"nearly perpendicular to the ab plane": 2.17, "at 5° from a": 2.19, "along b": 2.2}, "birefringence_at_long_wavelengths": 0.02, "birefringence_at_589_nm": 0.028, "abbe_number": 13, "onset_of_direct_absorption_at_1_per_μm_eV": 3.17, "onset_above_band_gap_eV": 0.14, "onset_of_direct_absorption_at_10_per_μm_eV": 3.39, "direct_absorption_at_589_nm_per_μm": 0, "efficiency_of_an_ideal_solar_cell_0.5_μm_thick_by_direct_absorption_percent": 2.8}, "ground_state": {"method": "r²SCAN+rVV10", "program": "dft", "energy_above_hull_meV_per_atom": 6, "magnetic_order": "none"}, "notes_on_the_results": {"notes": ["Every transition is moved up by 0.78 eV, which without the coupling would make the least direct gap 3.43 eV, as in HSE06. The coupling narrows r²SCAN's least direct gap by 0.28 eV, to 2.36 eV, which the shift makes 3.14 eV. It narrows r²SCAN's band gap by 0.34 eV, and the same change turns the 3.37 eV in HSE06 into 3.03 eV.", "The polarisations' onsets lie close together: their spread, from where one reaches 1 per μm to where all do, is 0.02 eV.", "Up to 10 eV, the mean ε₂, smoothed by 0.1 eV, has peaks of 3.6 at 4.5 eV and 7.5 at 7.9 eV.", "Sunlight (AM1.5G) offers 1.7 mA/cm² above the band gap of 3.03 eV, of which a film 500 nm thick on a mirror, with no reflection at its front, absorbs 1.1 by direct transitions. With only the radiative loss of a perfect absorber with that gap, a film's efficiency would be 2.8%.", "Without the coupling, by the same functional and shift, absorption would reach 1 per μm at 3.45 eV, which is 0.08 eV above its band gap of 3.37 eV; the index at 589 nm would be 2.17; the Abbe number would be 14.3; a film's efficiency would be 1.5%."]}, "run_times": {"this_property": ["r²SCAN single point, 2 runs (10 atoms): 21 s (32 k-points) and 32 s (5×5×5 k-mesh) on 4 vCPUs (Intel Xeon).", "r²SCAN single point with band energies (10 atoms, 32 k-points, bands at 79 k-points): 14 s on 16 vCPUs (Intel Xeon).", "r²SCAN single point with band energies, 2 runs (10 atoms, 32 k-points): 30 s (bands at 17 k-points) and 35 s (bands at 46 k-points) on 4 vCPUs (Intel Xeon).", "HSE06 single point with band energies (10 atoms, 36 k-points, bands at 7 k-points): 26 s on 16 vCPUs (Intel Xeon).", "r²SCAN+SOC single point with band energies (10 atoms, 32 k-points, with a search for the band edges over many further k-points): 25 s on 16 vCPUs (Intel Xeon).", "r²SCAN+SOC single point with independent-particle optics (10 atoms, 36 k-points, 972-point k-mesh for the optics, 242 bands): 16 min on 16 vCPUs (Intel Xeon).", "r²SCAN single point with independent-particle optics (10 atoms, 36 k-points, 972-point k-mesh for the optics, 121 bands): 89 s on 16 vCPUs (Intel Xeon).", "r²SCAN single point with independent-particle optics (10 atoms, 63 k-points, 121 bands, k·p interpolation between the k-points): 2.6 min on 4 vCPUs (Intel Xeon).", "Together these used 5.1 vCPU-hours."]}}